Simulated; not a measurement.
{"formula": "TaAs", "space_group": "I4_1md", "property": "dilute substitutional solute", "of": {"solute": "Y"}, "method": {"name": "r²SCAN supercell, relaxed in a fixed cell and corrected for its strain", "program": "our DFT code", "known_error": "In pure non-magnetic metals, plain r²SCAN missed 22 measured heats of solution by 0.13 eV on average and up to 0.5, 32 changes of volume by 0.6 Å³ and up to 3.8, with transition metals' the worst, and 18 bindings with a vacancy by 0.07 eV and up to 0.2, and all three heats at saturation were 0.3 to 0.7 eV too high; no compound was checked."}, "notes": ["One atom of Y took the place of one of Ta or As in a supercell of 48 atoms that repeats every 9.7 Å, and the atoms were relaxed in the fixed cell. Each of two unlike sites was calculated.", "No site between the atoms was calculated. Each relaxation kept its starting symmetry, so a lower form with less would have been missed. Zero-point motion and the entropy of vibrations are left out.", "The values leave out spin–orbit coupling."], "caution": "Some of these results are doubtful; see the notes after them.", "values": {"replaces": "Ta", "heat_of_solution_from_its_element_eV": -1.04, "chemical_potential_of_the_replaced_atom_for_that_heat_from_its_element_eV": -0.93, "heat_of_solution_at_saturation_eV": 2.26, "change_of_volume_Å3_per_solute_atom": 11.4}, "structure": {"cell": {"a": 3.442, "c": 11.713}, "sites": [["Ta", "4a", 0, 0, 0], ["As", "4a", 0, 0, 0.4174]], "relaxed_in": "r²SCAN", "starting_structure": "a calculated one from the Materials Project"}, "ground_state": {"method": "r²SCAN", "program": "our DFT code", "energy_above_hull_meV_per_atom": 0, "magnetic_order": "none"}, "notes_on_the_results": {"notes": ["Its heat of solution on Ta is −1.04 eV, counted from hcp Y (space group P6_3/mmc, ferromagnetic in r²SCAN, unlike the real metal; the moments lower it by about 40 meV per atom), so dissolving it gives off heat. That is for the growth of the host that favours the solute most, with a chemical potential, counted from the element at 0 K, of −0.93 eV for Ta, in equilibrium with solid TaAs₂ from the Materials Project. It would be 4.80 eV on As, in the growth that favours each. At saturation the heat on Ta is 2.26 eV, with chemical potentials, counted from the elements at 0 K, of −2.64 eV for Y and −0.28 eV for Ta, in equilibrium with solid YAs from the Materials Project. The higher that is, the less dissolves.", "Relaxing moves the nearest atoms: 6 As by 0.09 Å outwards on average. By the cell's stress and the host's bulk modulus, each atom of Y would swell the crystal by 11.4 Å³, or 66% of a mean atom's volume. For the fixed cell's strain, 0.06 eV has been taken off its energy there. For so large a misfit, larger cells changed the heats by up to 0.2 eV in our tests. No moment was put on the solute.", "Only the neutral solute was calculated. The host's bands only touch or overlap slightly, so the real crystal may have a gap, and a charged solute may then cost less.", "The remaining notes are on the crystal's structure and ground state.", "Only estimates put some other structures of this formula higher, so one may still be lower. They rest partly on a stored DFT result in VASP's r²SCAN, shifted by a fit to the scale of our DFT code's r²SCAN, and partly on a structure that a learned potential relaxed, and DFT didn't.", "The ground state's bands, in r²SCAN, touch or overlap only slightly, and that functional can close a real gap."]}, "run_times": {"this_property": ["Choice of a supercell: 2 s on 16 vCPUs (Intel Xeon).", "Our DFT code, r²SCAN single point, 7 runs: from 14 s (4 atoms, 2,304 k-points) to 2.9 min (48 atoms, 192 k-points) on 16 vCPUs (AMD EPYC), summing to 8.2 min.", "Our DFT code, r²SCAN relaxation in a fixed cell, 4 runs (48 atoms, 3×3×3 k-mesh): from 41 s (4 steps) to 64 s (9 steps) on 16 vCPUs (AMD EPYC), summing to 3.5 min.", "Together these used 3.1 vCPU-hours.", "Its runs, timed or not, include those on the perfect crystal, but not any shared ones behind its elements' energies and its competing phases."]}}